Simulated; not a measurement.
{"series": "recombinative desorption, as the cover of the other sites changes (reaction: Cl* + H* → HCl(g); crystal: Si₀.₅Ge₀.₅; face: (001)-2×1; strain: that of growth on Si; at neighbouring atoms of two dimers in one row (Si–Cl and Ge–H))", "what_changes": "the cover of the other sites", "about": "These values are gathered from the members' own records, and the series may have further members that aren't given here. A pair of members is compared in the methods that have both. The methods disagree on it if two put it in opposite orders, each by more than any stated margin, and it's otherwise too close to tell if one is within that margin. Signs are counted likewise. A percentage is null where the mean size is within the margin. Agreement between methods doesn't show that they're right.", "quantities": [{"quantity": "the reaction energy, in eV", "methods_and_checks": ["Plane-wave PAW DFT on slabs in the DFT code, with no zero-point terms. A learned potential proposed the structures, r²SCAN+rVV10 converged them, and any other method is a single point on those. This sort of step missed our check against measurements. Against 6 measured barriers to the desorption of H₂ from Si, Ge and diamond, and of HCl and HBr from Ge, with zero-point terms added and the lowest of our mechanisms for each, r²SCAN+rVV10 was off by 0.33 eV on average (15% of their mean size), and too high in 4. On the same structures the error was 0.34 eV (15%) in HSE06-D3(BJ), 0.43 eV (19%) in rev-vdW-DF2, 0.49 eV (21%) in RPBE. Of 8 differences over 0.3 eV between those cases, r²SCAN+rVV10 had the right sign in 8, and was off by 0.63 eV (39%) on average. Most of the references rest on desorption peaks with an assumed prefactor, and are uncertain by about 15%. The largest misses, on diamond, are each for one mechanism. RPBE has no dispersion term, so can put a state that dispersion binds, as it does a large adsorbed molecule, far too high. The methods' agreement is therefore also counted without it."], "members": [{"member": "H", "note": "Its own record lists a doubt.", "r²SCAN+rVV10": 2.93, "HSE06-D3(BJ)": 2.94, "rev-vdW-DF2": 2.78, "RPBE": 2.45}, {"member": "none", "note": "Its own record lists a doubt.", "r²SCAN+rVV10": 2.17, "HSE06-D3(BJ)": 2.1, "rev-vdW-DF2": 1.85, "RPBE": 1.48}], "agreement": {"margin": 0.03, "all methods but RPBE": {"on_each_member's_sign": {"agree": 2, "disagree": 0}, "on_each_pair's_order": {"agree": 1, "disagree": 0}}, "all methods": {"on_each_member's_sign": {"agree": 2, "disagree": 0}, "on_each_pair's_order": {"agree": 1, "disagree": 0}}, "HSE06-D3(BJ) against r²SCAN+rVV10": {"on_each_member's_sign": {"agree": 2, "disagree": 0}, "on_each_pair's_order": {"agree": 1, "disagree": 0}, "mean_difference": -0.03, "mean_absolute_difference_as_percent_of_the_mean_size": 1.6, "mean_absolute_difference_in_changes_between_members_as_percent_of_their_mean_size": 10.5}, "rev-vdW-DF2 against r²SCAN+rVV10": {"on_each_member's_sign": {"agree": 2, "disagree": 0}, "on_each_pair's_order": {"agree": 1, "disagree": 0}, "mean_difference": -0.235, "mean_absolute_difference_as_percent_of_the_mean_size": 9.2, "mean_absolute_difference_in_changes_between_members_as_percent_of_their_mean_size": 22.4}, "RPBE against r²SCAN+rVV10": {"on_each_member's_sign": {"agree": 2, "disagree": 0}, "on_each_pair's_order": {"agree": 1, "disagree": 0}, "mean_difference": -0.585, "mean_absolute_difference_as_percent_of_the_mean_size": 22.9, "mean_absolute_difference_in_changes_between_members_as_percent_of_their_mean_size": 27.6}}}]}